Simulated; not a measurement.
{"formula": "BiInTe3", "space_group": "P2_1/m", "property": "Bader charges", "method": {"name": "r²SCAN+rVV10, with Bader's analysis of the density", "program": "our DFT code", "known_error": "In our tests on over 100 crystals, our DFT code's and VASP's mean charges of an element differed by 0.01 e in the median, and by about 0.3 e at most, in perchlorates, where our DFT code's match a calculation with all the electrons."}, "notes": ["Sites are numbered by element in the order of the structure's list, and are given only where an element's atoms differ by 0.05 e or more.", "A Bader charge is not an oxidation state: in a salt it's usually smaller, and in an alloy it also counts how the atoms share the space.", "Our own script averages the atoms' charges, and gives any maximum of the density on a bond between two like atoms of a non-metal or metalloid to those atoms.", "The values leave out spin–orbit coupling.", "The remaining notes are on the crystal's structure and ground state.", "The ground state's two gaps alone don't show whether spin–orbit coupling has inverted the bands.", "Without spin–orbit coupling, the gap in r²SCAN+rVV10 of a compound of Pb, Bi or Po can be far wider than the real one, as it is in PbTe and Bi₂Te₃.", "With spin–orbit coupling a gap in r²SCAN+rVV10 is usually too narrow, unless the bands are inverted, so it needn't be nearer the real one than the gap without."], "caution": "The crystal's structure or ground state is in some doubt; see the notes after the results.", "structure": {"cell": {"a": 8.136, "b": 4.28, "c": 11.215, "beta": 89.6}, "sites": [["Bi", "2e", 0.2075, 0.25, 0.4351], ["In", "2e", 0.4416, 0.25, 0.8756], ["Te", "2e", 0.0151, 0.25, 0.6734], ["Te", "2e", 0.5078, 0.25, 0.6381], ["Te", "2e", 0.7371, 0.25, 0.0193]], "relaxed_in": "r²SCAN+rVV10", "starting_structure": "a calculated one from the Alexandria database"}, "values": {"mean_charges_e": {"Bi": 0.82, "In": 0.81, "Te": -0.54}, "charges_of_unlike_sites_e": {"Te1": -0.51, "Te2": -0.57, "Te3": -0.55}, "mean_basin_volumes_Å3": {"Bi": 29.1, "In": 24.0, "Te": 46.7}}, "ground_state": {"method": "r²SCAN+rVV10", "program": "our DFT code", "energy_above_hull_meV_per_atom": 109, "magnetic_order": "none"}, "notes_on_the_results": {"notes": ["The remaining notes are on the crystal's structure and ground state.", "Started from a learned potential's guess instead, DFT relaxes the crystal into another form, with space group P2_1/m and 39.40 Å³ per atom, which is 39 meV per atom lower.", "Another structure of this formula, one built by analogy in space group P2_1/m too but with its atoms arranged differently, lies 77 meV per atom below the crystal."]}, "run_times": {"this_property": ["Our DFT code, r²SCAN+rVV10 single point with Bader charges (10 atoms, 120 k-points): 13 s on 16 vCPUs (AMD EPYC)."]}}